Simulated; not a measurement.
{"formula": "CsSb2", "space_group": "C2/m", "property": "Mössbauer parameters", "of": {"nucleus": "121Sb"}, "method": {"name": "r²SCAN+rVV10", "program": "dft", "known_error": "In our tests its isomer shifts missed 16 measured ones by 0.5 mm/s on average, and its quadrupole couplings missed 83 measured ones of various elements, three of them Sb's, by 10% in the median."}, "notes": ["The parameters are for atoms at rest. Velocities are for the γ ray of 37.13 keV. The coupling is eQVzz, for the ground level's tabulated quadrupole moment Q of −543 mb (Stone, IAEA, INDC(NDS)-0833, 2021). A site's number counts its element's sites in the structure's order.", "The isomer shift is against InSb, from the density at the nucleus by a straight line that is fitted to the measured shifts of 16 sites. In our tests that line put InSb itself at +0.47 mm/s, and not at zero. How well it ranks similar crystals hasn't been tested.", "Spin–orbit coupling is left out, which can move the gradients at and beside Sb. In our tests it moved some heavy elements' by next to nothing, and Bi's in Bi₂Se₃ by over half."], "caution": "The crystal's structure or ground state is in some doubt; see the notes after the results.", "structure": {"cell": {"a": 16.713, "b": 4.261, "c": 7.396, "beta": 115.26}, "sites": [["Cs", "4i", 0.1236, 0, 0.4956], ["Sb", "4i", 0.1893, 0, 0.0612], ["Sb", "4i", 0.4407, 0, 0.0991]], "relaxed_in": "r²SCAN+rVV10", "starting_structure": "a calculated one from the Alexandria database"}, "values": {"sites": {"Sb1": {"isomer_shift_mm_per_s": -2.12, "quadrupole_coupling_mm_per_s": 21.37, "Vzz_1e21_V_per_m2": -48.7, "asymmetry": 0.12, "Vzz_axis": "at 80° to its shortest bond (to Sb)"}, "Sb2": {"isomer_shift_mm_per_s": -1.18, "quadrupole_coupling_mm_per_s": 9.73, "Vzz_1e21_V_per_m2": -22.2, "asymmetry": 0.63, "Vzz_axis": "at 62° to its shortest bond (to Sb)"}}, "mean_isomer_shift_mm_per_s": -1.65}, "ground_state": {"method": "r²SCAN+rVV10", "program": "dft", "energy_above_hull_meV_per_atom": 39, "magnetic_order": "none"}, "notes_on_the_results": {"notes": ["By Löwdin's projections, Sb1's valence shell holds 1.74 s and 3.32 p electrons, of which the p orbital along the axis of Vzz holds 1.44 electrons, and the two across it 0.94 each on average; Sb2's valence shell holds 1.68 s and 3.32 p electrons, of which the p orbital along the axis of Vzz holds 1.28 electrons, and the two across it 1.02 each on average. These counts move charge from anions to cations, so they compare only between sites with like neighbours, and to about 0.03 electron. In our tests such counts followed large changes of a gradient, but not always those of about 10%. In a few test crystals an s electron was worth about −19 mm/s of shift, and a p electron +1.", "The remaining notes are on the crystal's structure and ground state.", "The crystal lies 39 meV per atom above another structure of this formula, one built by analogy with a form of RbSb₂, in space group C2/m too but with its atoms arranged differently.", "In r²SCAN+rVV10, a gap as narrow as this crystal's is often half the real one, or less."]}, "run_times": {"this_property": ["r²SCAN+rVV10 single point with electric field gradients (6 atoms, 160 k-points): 31 s on 4 vCPUs (Intel Xeon).", "r²SCAN+rVV10 single point (6 atoms, 160 k-points): 37 s on 4 vCPUs (Intel Xeon).", "Together these used 4.5 vCPU-minutes."]}}